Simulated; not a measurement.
{"formula": "Sr2PdCuN", "space_group": "P4/mmm", "property": "electric field gradients and quadrupole couplings", "method": {"name": "r²SCAN", "program": "dft", "known_error": "In our tests on 74 crystals, 83 quadrupole couplings of various elements lay typically 10% from the measured ones, and within 25% four times in five, though small ones can be far off."}, "notes": ["The gradients are for atoms at rest. Vzz is the tensor's principal value of largest size. A coupling is the size of eQVzz/h, for the isotope's tabulated quadrupole moment Q (Stone, IAEA, INDC(NDS)-0833, 2021)."], "caution": "Some of these results are doubtful; see the notes after them.", "values": {"sites": {"Sr": {"Vzz_1e21_V_per_m2": -14.8, "asymmetry": 0.42, "isotope": "87Sr", "quadrupole_coupling_size_MHz": 109, "highest_NQR_line_MHz": 17.9}, "Pd": {"Vzz_1e21_V_per_m2": null}, "Cu": {"Vzz_1e21_V_per_m2": -9.1, "asymmetry": 0.0, "Vzz_axis": "along c (towards a neighbouring N)", "isotope": "63Cu", "quadrupole_coupling_size_MHz": 48.4, "highest_NQR_line_MHz": 24.2}, "N": {"Vzz_1e21_V_per_m2": 3.55, "asymmetry": 0.0, "isotope": "14N", "quadrupole_coupling_size_MHz": 1.75, "highest_NQR_line_MHz": 1.32}}}, "structure": {"cell": {"a": 5.293, "c": 3.7}, "sites": [["Sr", "2e", 0, 0.5, 0.5], ["Pd", "1a", 0, 0, 0], ["Cu", "1c", 0.5, 0.5, 0], ["N", "1d", 0.5, 0.5, 0.5]], "relaxed_in": "r²SCAN", "starting_structure": "a calculated one from the Alexandria database"}, "ground_state": {"method": "r²SCAN", "program": "dft", "energy_above_hull_meV_per_atom": 73, "magnetic_order": "none"}, "notes_on_the_results": {"notes": ["In 10²¹ V/m², Vzz comes out as −3.84 (asymmetry 0.00) at Pd. That isn't given as a value, since it's what is left of large parts that cancel, on which our codes have disagreed.", "By Löwdin's projections, Cu's d orbitals hold 9.56 electrons, and dxy + dx²−y² − (dxz + dyz)/2 − dz² is +0.29, with z along the axis of Vzz. These counts move charge from anions to cations, so they compare only between sites with like neighbours, and to about 0.03 electron. A positive imbalance makes Vzz more positive, but uneven p orbitals, which aren't counted, often outweigh it.", "At Sr and N, a coarser mesh of k-points may change the gradient by up to a quarter, or by 0.04 × 10²¹ V/m² where it is small.", "The remaining notes are on the crystal's structure and ground state.", "The ground state's bands, in r²SCAN, touch or overlap only slightly, and that functional can close a real gap."]}, "run_times": {"this_property": ["r²SCAN single point with electric field gradients, 2 runs (5 atoms): 17 s (1,764 k-points) and 29 s (3,630 k-points) on 4 vCPUs (AMD EPYC).", "r²SCAN single point (5 atoms, 882 k-points): 15 s on 4 vCPUs (AMD EPYC).", "Together these used 4.1 vCPU-minutes."]}}